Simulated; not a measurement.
{"formula": "YbNiO3", "space_group": "P2_1/c", "property": "Bader charges", "method": {"name": "r²SCAN+U (U = 2.4 eV on Ni), with Bader's analysis of the density", "program": "our DFT code", "known_error": "In our tests on over 100 crystals, our DFT code's and VASP's mean charges of an element differed by 0.01 e in the median, and by about 0.3 e at most, in perchlorates, where our DFT code's match a calculation with all the electrons."}, "notes": ["Sites are numbered by element in the order of the structure's list, and are given only where an element's atoms differ by 0.05 e or more.", "A Bader charge is not an oxidation state: in a salt it's usually smaller, and in an alloy it also counts how the atoms share the space.", "Our own script averages the atoms' charges, and gives any maximum of the density on a bond between two like atoms of a non-metal or metalloid to those atoms.", "The values leave out spin–orbit coupling.", "The remaining notes are on the crystal's structure and ground state.", "r²SCAN binds trivalent Yb too weakly, by about 0.6 eV for each Yb atom beyond its usual error, and divalent YbCl₂ by 0.4, in our tests against measurement. It also puts Yb's filled 4f levels too high, which narrows the gap of a compound of divalent Yb or closes it.", "Beside the open 4f shell of trivalent Ce, Eu or Yb, the gap in r²SCAN+U usually opens at the 4f levels, and was 4 to 8 times too narrow in our tests on five oxides.", "r²SCAN+U can choose the wrong magnetic order, or give one to a crystal that really has none."], "structure": {"cell": {"a": 5.139, "b": 5.475, "c": 8.975, "beta": 124.86}, "sites": [["Yb", "4e", 0.2269, 0.0751, 0.7491], ["Ni", "2a", 0, 0, 0], ["Ni", "2d", 0.5, 0, 0.5], ["O", "4e", 0.1451, 0.1899, 0.4459], ["O", "4e", 0.2572, 0.7035, 0.4429], ["O", "4e", 0.3666, 0.0355, 0.2561]], "relaxed_in": "r²SCAN+U (U = 2.4 eV on Ni)", "starting_structure": "a measured one from the Crystallography Open Database"}, "values": {"mean_charges_e": {"Yb": 2.18, "Ni": 1.43, "O": -1.2}, "charges_of_unlike_sites_e": {"Ni1": 1.37, "Ni2": 1.49}, "mean_basin_volumes_Å3": {"Yb": 11.6, "Ni": 7.3, "O": 11.0}}, "ground_state": {"method": "r²SCAN+U", "program": "our DFT code", "energy_above_hull_meV_per_atom": 5, "magnetic_order": "ferrimagnetic"}, "run_times": {"this_property": ["Our DFT code, r²SCAN+U single point with Bader charges (20 atoms, 192 k-points, spin-polarised): 3.4 min on 16 vCPUs (AMD EPYC)."]}}